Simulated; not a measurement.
{"formula": "TaW2Mo8", "space_group": "C2/m", "property": "relaxed structure and formation energy", "method": {"name": "r²SCAN", "program": "dft", "known_error": "On alloys and other crystals with few anions or none in our tests, it missed measured formation enthalpies by 0.05 eV per atom and volumes by 1.5% on average. Its competing phases and elements may have used any of our builds. Put on one zero, their energies agreed within 0.13 meV per atom in nine of ten, but about one magnetic run in fifty ended in another state."}, "notes": ["A learned potential took the relaxation's first steps, and DFT finished it. No distortion of lower symmetry was looked for, except any that an order of spins or orbitals brings, so the crystal may be unstable against one.", "The values with spin–orbit coupling rest on a further run, with no atom moved. All the others leave it out.", "The hull is built from a list of measured and predicted phases of these elements, in the same method. Most of those were relaxed by a learned potential and then loosely by DFT, which in a few left the potential's cell as it was.", "In our tests the cohesive energies of 22 transition metals missed by 0.4 eV per atom on average, and a compound carries its elements' errors in proportion.", "The states at the Fermi level are averaged over about 0.1 eV.", "A label such as Mo1 counts that element's sites, in the structure's order.", "The formation energy is relative to bcc Ta, bcc W and bcc Mo.", "Our list of phases has no other structure of this formula, so none was compared."], "structure": {"cell": {"a": 13.048, "b": 4.479, "c": 6.898, "beta": 120.03}, "sites": [["Ta", "2a", 0, 0, 0], ["W", "4i", 0.2718, 0, 0.3632], ["Mo", "4i", 0.0911, 0, 0.4563], ["Mo", "4i", 0.1829, 0, 0.9076], ["Mo", "4i", 0.3619, 0, 0.8167], ["Mo", "4i", 0.4551, 0, 0.2736]], "relaxed_in": "r²SCAN", "before_relaxation": {"source": "a calculated one from the Alexandria database", "space_group": "C2/m", "cell": {"a": 13.102, "b": 4.495, "c": 6.931, "beta": 120.11}, "sites": [["Ta", "2a", 0, 0, 0], ["W", "4i", 0.2719, 0, 0.3631], ["Mo", "4i", 0.0909, 0, 0.4558], ["Mo", "4i", 0.1828, 0, 0.9078], ["Mo", "4i", 0.362, 0, 0.8167], ["Mo", "4i", 0.455, 0, 0.2739]]}}, "values": {"formation_energy_eV_per_atom": -0.054, "energy_above_hull_meV_per_atom": 4, "cohesive_energy_eV_per_atom": 6.32, "band_gap_eV": 0.0, "states_at_fermi_level_per_eV_per_atom": 0.45, "unenhanced_sommerfeld_coefficient_mJ_per_K2_per_mol_of_atoms": 1.06, "density_g_per_cm3": 12.52, "volume_Å3_per_atom": 15.87, "magnetic_order": "none", "formation_energy_with_spin_orbit_eV_per_atom": -0.051, "band_gap_with_spin_orbit_eV": 0.0, "states_at_fermi_level_with_spin_orbit_per_eV_per_atom": 0.44, "dimensions_of_bonding": 3, "is_polar": false, "nearest_neighbours_Å": {"Mo–Mo": 2.7, "W–Mo": 2.73, "Ta–Mo": 2.75}, "neighbours": {"Ta": "12 Mo (6 at 2.75, 2 at 2.76 and 4 at 3.17 Å) and 2 W at 3.16 Å", "W": "11 Mo (8 at 2.73 to 2.75 and 3 at 3.16 to 3.17 Å), 1 Ta at 3.16 Å and 2 W at 3.16 Å", "Mo1": "10 Mo (4 at 2.72 to 2.74 and 6 at 3.14 to 3.18 Å), 3 W (1 at 2.74 and 2 at 2.75 Å) and 1 Ta at 2.75 Å", "Mo2": "10 Mo (6 at 2.70 to 2.75 and 4 at 3.16 to 3.18 Å), 3 W (1 at 2.75 and 2 at 3.16 Å) and 1 Ta at 2.76 Å", "Mo3": "9 Mo (3 at 2.70 to 2.75 and 6 at 3.14 to 3.20 Å), 3 W (2 at 2.73 and 1 at 2.74 Å) and 2 Ta at 2.75 Å", "Mo4": "10 Mo (7 at 2.73 to 2.75 and 3 at 3.16 Å), 2 W at 2.75 and 3.17 Å and 2 Ta at 3.17 Å"}, "lowest_mixture_of_other_formulas": [{"formula": "TaW5Mo6", "space_group": "Immm", "share_of_atoms": 0.436, "formation_energy_eV_per_atom": -0.059, "structure_is_from": "Alexandria"}, {"formula": "TaMo15", "space_group": "Pm-3m", "share_of_atoms": 0.343, "formation_energy_eV_per_atom": -0.037, "structure_is_by_analogy": true}, {"formula": "Ta3Mo17", "space_group": "C2/m", "share_of_atoms": 0.221, "formation_energy_eV_per_atom": -0.086, "structure_is_from": "our own calculations"}], "energy_above_that_mixture_meV_per_atom": 4}, "notes_on_the_results": {"notes": ["The relaxed crystal is itself among the listed phases, one from Alexandria.", "No lower state came from starting with parallel spins."]}, "run_times": {"relaxation_and_ground_state": ["The learned potential PET-MAD, first guess at the structure, which DFT may not use (11 atoms): 11 s on 4 vCPUs (AMD EPYC).", "r²SCAN single point, 2 runs (11 atoms): 16 s (200 k-points, light settings) and 17 s (48 k-points, spin-polarised) on 4 vCPUs (AMD EPYC).", "r²SCAN single point, 3 runs (11 atoms): from 9 s (200 k-points, spin-polarised, light settings) to 12 s (560 k-points) on 16 vCPUs (AMD EPYC), summing to 31 s.", "r²SCAN relaxation, 2 runs (11 atoms): 14 s (240 k-points, 6 steps) and 19 s (560 k-points, 4 steps) on 16 vCPUs (AMD EPYC).", "r²SCAN single point with band energies (11 atoms, 270 k-points, bands at 368 k-points): 21 s on 16 vCPUs (AMD EPYC).", "r²SCAN single point with density of states (11 atoms, 135 k-points, 1,080-point k-mesh for the density of states): 13 s on 16 vCPUs (AMD EPYC).", "r²SCAN+SOC single point with density of states (11 atoms, 135 k-points, 1,080-point k-mesh for the density of states): 51 s on 16 vCPUs (AMD EPYC).", "Together these used 43 vCPU-minutes."]}}